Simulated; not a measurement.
{"formula": "K2SnAs2", "space_group": "Ibam", "property": "spin–orbit splittings at the band edges", "method": {"name": "r²SCAN with spin–orbit coupling", "program": "dft", "known_error": "In our tests on 11 semiconductors with no atom heavier than tellurium, r²SCAN's split-off energies were typically 5% under the measured ones (in Carrier and Wei, arXiv:cond-mat/0403409), while its gaps are usually too narrow, and its spin splittings have had only one test against measurement (Sakano et al., arXiv:1205.3005)."}, "notes": ["The bands, and so the gap, were made self-consistent with spin–orbit coupling, with no atom moved.", "The crystal has an inversion, which with time reversal keeps every level twofold, so no band's spins are split.", "Coordinates of k are in the reciprocal axes of the conventional cell.", "The remaining notes are on the crystal's structure and ground state.", "The gap in r²SCAN+rVV10 is typically 20 to 30% too narrow, by our tests."], "values": {"r²SCAN_gap_without_the_coupling_eV": 1.35, "r²SCAN_gap_with_the_coupling_eV": 1.35, "valence_top_at": "zone-boundary point k = (0, 1, 0)", "conduction_bottom_at": "near k = (0, 1, 0.25)", "valence_spin_splitting_meV": 0, "valence_spin_splitting_coefficient_α_eV_Å": 0, "conduction_spin_splitting_meV": 0, "conduction_spin_splitting_coefficient_α_eV_Å": 0}, "structure": {"cell": {"a": 7.185, "b": 13.425, "c": 6.869}, "sites": [["K", "8j", 0.1592, 0.3562, 0], ["Sn", "4a", 0, 0, 0.25], ["As", "8j", 0.1901, 0.1079, 0]], "relaxed_in": "r²SCAN+rVV10", "starting_structure": "a calculated one, made by putting other elements into a structure from the Materials Project or the Crystallography Open Database and relaxing it with the learned potential PET-OMat"}, "ground_state": {"method": "r²SCAN+rVV10", "program": "dft", "energy_above_hull_meV_per_atom": 14, "magnetic_order": "none"}, "notes_on_the_results": {"notes": ["Without the coupling, neither edge is a threefold level that lies clear of the other bands, so no split-off energy is given."]}, "run_times": {"this_property": ["r²SCAN single point, 2 runs (10 atoms): 10 s (32 k-points) and 18 s (128 k-points) on 4 vCPUs (Intel Xeon).", "r²SCAN single point with band energies, 2 runs (10 atoms, 32 k-points): 10 s (bands at 34 k-points) and 12 s (bands at 61 k-points) on 4 vCPUs (AMD EPYC).", "r²SCAN+SOC single point with band energies (10 atoms, 32 k-points, with a search for the band edges over many further k-points): 8 s on 16 vCPUs (Intel Xeon).", "Together these used 5.5 vCPU-minutes."]}}